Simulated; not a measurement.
{"defect": "Al in place of Si", "place": "1.3 Å into the amorphous SiO₂ from interface 1, strained Si₀.₇₅Ge₀.₂₅(001) under SiO₂", "stack": "SiO₂ on strained Si₀.₇₅Ge₀.₂₅(001)", "series": ["an impurity on one Si site of amorphous SiO₂ (at atom Si131) in a stack of SiO₂ on strained Si₀.₇₅Ge₀.₂₅(001), by its element"], "model": "The clean cell has 208 atoms and is 10.9 × 10.9 Å in the plane. It repeats 18 Å of Si₀.₇₅Ge₀.₂₅ and 12 Å of amorphous SiO₂, with no vacuum. In the plane the Si₀.₇₅Ge₀.₂₅ has r²SCAN's lattice constant of Si (a = 5.444 Å). The alloy is ordered, but its atoms that bond to the film's anions are all Si, and so are those that bear H. Its band edges are those of a 16-atom cell of another order, which in r²SCAN lay within 0.06 eV (about 10% of the gap) of the mean of six random 64-atom ones. The film is one small, fully bonded network of about 2.2 g/cm³, which stands in for the glass. The channel's atoms with one, two and three bonds to O number 2, 5 and 2 at interface 1, and 2, 5 and 0 at interface 2. The cell has the bonds of a model of SiO₂ on Si(001). That is one of 48 networks that were annealed by switching bonds under a model of springs, with six H atoms on chosen sorts of site. The learned potential PET-MAD relaxed the lowest, and r²SCAN chose among eight for a low energy, a clean gap, a small field in the channel and a usual density. The cell was aged until 47 anneals and pushes with PET-MAD proposed nothing that r²SCAN put 0.01 eV lower. r²SCAN then relaxed its atoms and its period. A real interface has many local structures, and this is only one. The disorder of so small a cell leaves a built-in field of about 0.5 V/nm in the film, in HSE06, which shifts its levels with depth. The alloy's order has two planes of pure Si and two of half Ge in turn, which a trend with depth will follow. The three planes beside interface 2 have no Ge.", "method": "Plane-wave PAW DFT in our DFT code, with waves that fade out about a cutoff of 510 eV and end at 561, the one k-point (¼, ¼, ¼) and 0.01 eV of Gaussian smearing. The meta-GGA r²SCAN and the screened hybrid HSE06 each relaxed all the atoms, at a fixed lattice. The learned potential PET-MAD, which knows no charge, relaxed 44 starts near this site and proposed 8 forms. Rough neutral single points, and then the relaxed states' orbitals, suggested which charges could be stable with the Fermi level between about -1.6 and 2.5 eV on HSE06's scale below. No charge past ±4 was tried, nor past ±2 in a cell that differs from the clean one only by an O atom or an added H. r²SCAN relaxed the likeliest forms, and some that were built by rule, with the charge 0 or −1. In each charge that it held, it also relaxed any new form among the lowest two that another learned potential found from those forms and 32 or more distortions. That search had two rounds, whose starts and forms are counted together, repeats included. The second had more and other distortions, and handed up to twice as many forms to r²SCAN. HSE06 relaxed the lowest of them and further starts, with the charge 0 or −1. Each charge's lowest state was then solved again, in every functional, with a free spin and a search for lower electronic states. A charge counts only if it stays at the defect. Its periodic images are removed by this study's own solution of Komsa and Pasquarello's model, with a Gaussian charge and a fitted dipole between layers of calculated permittivity, lined up at the far atoms. As a check, HSE06 relaxed each state again in a cell of twice the area, without that search. A layer's band edges are calculated apart, in the same functional on a k-mesh, and lined up by the potential at its inner atoms. They are the bulk material's, and lack a thin layer's confinement, though a monolayer's are those of the lone sheet. A crystal's have r²SCAN's shift from spin–orbit coupling, which nothing else has, and a glass's lie in the tails of its bands. No energy has vibrations or temperature.", "known_errors": "Against 10 measured levels of dangling bonds at Si and SiC under SiO₂, HSE06 was 0.58 eV off on average (28% of the gap). That failed our check, as it did no better between like cases than predicting no change. On Si its +1/0 levels were on average 0.31 eV too low (28%), and its 0/−1 levels 0.13 eV too high (12%). On SiC those of a C adatom over a second-layer C, which may not be the measured centre, were 2.01 eV too high (62%). Against 46 measured levels of main-group defects in bulk crystals, placed in the middle of such stacks' channels, HSE06 gave a value for 43, and was 0.13 eV off on average (7% of the gap). That missed our marks, but beat predicting no change between like cases. Against 24 measured levels of transition metals placed likewise, HSE06 was 0.18 eV off on average (13% of the gap). That passed our check. Against 9 measured levels in insulators, which are less surely assigned, HSE06 gave a value for 7, and was 0.54 eV off on average (8% of the insulator's calculated gap), mostly too low. That missed our marks, but beat predicting no change between like cases. Against 36 measured valence offsets at insulators, HSE06 was 0.73 eV off on average (36% of their size), mostly too low. That missed our marks, but beat predicting no change between like cases. HSE06's isotropic hyperfine couplings were a median of 22% from 9 measured ones. That missed our marks, but beat predicting no change between like cases. A 4×4 k-mesh moved r²SCAN's formation energies of seven defects by up to 0.03 eV (about 1%) in a stack on Si that is 12 Å wide, and a Si vacancy's by 0.18 eV (about 5%) in one of 11 Å. The search for forms had one round unless the method says two, and it can miss a lower one, above all in a glass. After one round, a harder search put some charge over 0.1 eV lower in r²SCAN in 18 of 70 random defects, by 0.55 eV on average (19% of those formation energies) and up to 1.3. After two, a third round did so in 8 of 50 others, by 0.47 eV on average (23% of those formation energies) and up to 1.0. A state with fewer than two unpaired electrons had our DFT code's light search for lower electronic states, and its standard one lowered none of 180 such states. In 139 defects, VASP's r²SCAN levels on the same structures differed by 0.02 eV on average (0.8% of the first layer's HSE06 gap).", "notes": ["None of the other charges that were tried gave HSE06 a deep level in that range. This cell can't show a shallow level.", "The defect may have further levels in its own layer's wider gap, since a charge whose orbital lies in the bands of Si₀.₇₅Ge₀.₂₅ can't be kept on it here."], "conventions": "Edges, levels and orbitals count from each functional's own valence edge of Si₀.₇₅Ge₀.₂₅, where that layer comes nearest to the defect. A formation energy has the Fermi level there, and exchanges atoms with fcc Al and Si. A solid element has its r²SCAN structure, a dense k-mesh, and no spin unless it's Cr, Mn, Fe, Co or Ni. A hybrid's energy for a metal is a doubtful zero, as the program often warned there of an unstable state, and its search lowered Co and Ni by 0.1 to 0.3 eV an atom. Atoms keep their numbers in the clean stack. The near atoms' places count from the defect's centre, with z across the layers. Each is at its periodic image nearest that, so a bond may cross the cell's edge. An IAO charge is an atom's charge in our DFT code's intrinsic atomic orbitals.", "the_site_in_the_clean_stack_in_HSE06": {"atoms": [{"atom": "Si131", "bonds_angstrom": ["O 1.610", "O 1.615", "O 1.623", "O 1.629"], "bond_angles_degrees": [106.8, 107.3, 109.0, 110.2, 111.5, 112.0], "iao_charge": 1.83}]}, "band_edges_eV": {"HSE06": {"Si₀.₇₅Ge₀.₂₅": {"valence": 0.0, "conduction": 0.91}, "amorphous SiO₂": {"valence": -3.82, "conduction": 3.65}}, "HISS": {"Si₀.₇₅Ge₀.₂₅": {"valence": 0.0, "conduction": 1.17}, "amorphous SiO₂": {"valence": -4.34, "conduction": 4.2}}, "TASK": {"Si₀.₇₅Ge₀.₂₅": {"valence": 0.0, "conduction": 0.84}, "amorphous SiO₂": {"valence": -3.64, "conduction": 4.85}}, "r²SCAN": {"Si₀.₇₅Ge₀.₂₅": {"valence": 0.0, "conduction": 0.57}, "amorphous SiO₂": {"valence": -3.22, "conduction": 3.14}}, "G₀W₀ from HSE06, in the bulk crystal, on HSE06's scale, with no like correction to the defect's levels": {"known_error": "G₀W₀'s edges aren't shown to be better than the hybrids'. It has no vertex terms or vibrations, its gap of Si is 1.41 eV, or 26% over the 1.12 measured at room temperature, and a start from r²SCAN made seven crystals' gaps 6 to 15% narrower.", "Si₀.₇₅Ge₀.₂₅": {"valence": -0.55, "conduction": 0.63}}}, "lowest held charges as the Fermi level rises through the gap of Si₀.₇₅Ge₀.₂₅": {"HSE06": ["−1"], "HISS": ["−1"], "TASK": ["−1"], "r²SCAN": ["−1"]}, "charge_states": [{"charge": "−1", "formation_energy_eV": {"HSE06": 0.04, "HISS": 0.22, "r²SCAN": -0.35}, "in_HSE06": {"net_spin_moment_mu_B": 0, "atoms": [{"atom": "Al209", "bonds_angstrom": {"O190": 1.725, "O204": 1.733, "O196": 1.75, "O191": 1.756}, "bond_angles_degrees": [107.2, 107.5, 108.1, 108.9, 110.3, 114.6], "iao_charge": 1.38}], "new_bonds_angstrom": {"O190–Al209": 1.73, "O191–Al209": 1.76, "O196–Al209": 1.75, "O204–Al209": 1.73}, "largest_move_of_a_host_atom_angstrom": {"within 5 Å": 0.23, "beyond": 0.16}, "included_correction_for_periodic_images_eV": 0.09, "near_atoms_angstrom": {"Al209": [0.0, 0.0, 0.0], "O190": [1.45, -0.42, -0.83], "O204": [0.44, 0.53, 1.59], "O196": [-0.72, 1.37, -0.82], "O191": [-1.09, -1.38, -0.03], "Si134": [0.28, 1.85, 2.44], "Si125": [-2.63, -1.7, 0.14], "Si99": [2.07, -1.08, -2.12], "Si104": [-1.26, 2.09, -2.12], "O179": [-1.31, 2.14, 2.69], "O201": [-2.98, -1.38, 1.72], "O192": [0.92, 3.21, 1.8], "H109": [-1.07, -3.69, -0.95], "O166": [1.8, -2.64, 2.36], "O183": [3.27, -0.34, 2.47], "Ge91": [0.43, -2.24, -3.43], "Ge103": [-3.71, -0.52, -1.73]}}, "change of HSE06's formation energy in a cell of twice the area, eV": 0.01}], "to_add_to_HSE06's_formation_energies_eV": {"with Si from amorphous SiO₂ that is in equilibrium with the element O": -8.58}, "charges_tried_and_not_held": {"HSE06": {"0": "a hole lay in the stack's own filled states, wholly or in part"}, "r²SCAN": {"0": "a hole lay in the stack's own filled states, wholly or in part"}}, "agreement_of_the_functionals": {"formation_energies_of_one_sign": "0 of 1"}, "run_times": ["r²SCAN relaxation in our DFT code (208 atoms): 37 s on 16 vCPUs (AMD EPYC).", "search of the defect's forms with the learned potential PET-MAD, 2 runs (208 atoms): 272 to 330 s each on 16 vCPUs (AMD EPYC).", "r²SCAN single point with a search for lower states in our DFT code (208 atoms): 97 s on 16 vCPUs (AMD EPYC).", "r²SCAN rough single points on the proposed forms in our DFT code (208 atoms): 125 s on 16 vCPUs (Intel Xeon 6975P-C).", "r²SCAN relaxation in our DFT code, 4 runs (208 atoms): 11 to 15 s each on one H100.", "relaxations with a learned potential, and not DFT, 2 runs (208 atoms): 4 to 5 s each on one shared H100.", "r²SCAN single point with a search for lower states in our DFT code (208 atoms): 11 s on one H100.", "HSE06 relaxation in our DFT code (208 atoms): 221 s on 16 vCPUs (AMD EPYC).", "HSE06 single point with a search for lower states in our DFT code, 2 runs (208 atoms): 29 to 34 s each on one H100.", "HSE06 relaxation in our DFT code, 3 runs (208 to 416 atoms): 15 to 31 s each on one H100.", "HISS single point with a search for lower states in our DFT code (208 atoms): 46 s on one H100.", "HISS single point with a search for lower states in our DFT code (208 atoms): 58 s on one H200.", "TASK single point with a search for lower states in our DFT code (208 atoms): 11 s on one H100.", "TASK single point with a search for lower states in our DFT code (208 atoms): 91 s on 16 vCPUs (AMD EPYC).", "HSE06 relaxation in our DFT code (416 atoms): 40 s on one H200."]}